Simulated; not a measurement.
{"formula": "Mn2FeIr9", "space_group": "P4/mmm", "property": "magnetocrystalline anisotropy and orbital moments", "method": {"name": "r²SCAN with spin–orbit coupling, in the projected form, by second variation, summed by tetrahedra", "program": "dft", "known_error": "On 20 ferromagnetic metals in our tests, given their measured structures and orders, it had the measured easy direction for 16 and the anisotropy constant within a factor of two for 10, but another order can reverse its sign. r²SCAN has no unique form for spins that can tilt. On 60 random magnets with small cells, in the DFT code but with smearing, older PAW data and coarser k-meshes, the spin–orbit part in its multicollinear form, which we trust less, differed from the projected form's by a median of 21%, and had the other sign for 6. In the projected form, second variation came within 10% of self-consistent runs for 56 of the 58 of those that had both."}, "notes": ["In the calculated order, spins are opposed in all of the Fe–Mn pairs at 3.81 Å and in none of the Fe–Fe pairs at 3.81 Å. The real crystal's pattern can be another.", "With so heavy an element, second variation can be a third off a self-consistent result.", "The anisotropy is for 0 K, and includes the dipolar energy. We haven't tested the orbital moments against measurements.", "An element's sites are numbered as they come in the structure.", "The remaining notes are on the crystal's structure and ground state.", "r²SCAN puts the magnetic metals Cr, Fe and Co too low in energy beside many of their compounds, so one that has been made can seem unstable, most of all where that element is among its competing phases.", "r²SCAN can give a metal moments that are too large, or that the real one lacks, and can choose the wrong order."], "values": {"anisotropy_constant_MJ_per_m3": -7.91, "anisotropy_energy_meV_per_magnetic_atom": -2.7, "easy_plane_at_right_angles_to": "c", "direction_is_clear_of_the_k_point_error": true, "orbital_moments_μB": {"spins along c": {"Mn": 0.073, "Fe": 0.102, "Ir1": 0.013, "Ir3": 0.061, "Ir4": 0.054}, "spins along [110]": {"Mn": 0.076, "Fe": 0.104, "Ir1": 0.008, "Ir3": 0.051, "Ir4": 0.052}}}, "structure": {"cell": {"a": 3.814, "c": 11.454}, "sites": [["Mn", "2g", 0, 0, 0.3322], ["Fe", "1a", 0, 0, 0], ["Ir", "1c", 0.5, 0.5, 0], ["Ir", "2e", 0, 0.5, 0.5], ["Ir", "2h", 0.5, 0.5, 0.3332], ["Ir", "4i", 0, 0.5, 0.1654]], "relaxed_in": "r²SCAN", "starting_structure": "a calculated one from the Alexandria database"}, "ground_state": {"method": "r²SCAN", "program": "dft", "energy_above_hull_meV_per_atom": 23, "magnetic_order": "antiferromagnetic"}, "notes_on_the_results": {"notes": ["Spin–orbit coupling is added to the collinear state by second variation. In r²SCAN the spin moments within atomic spheres are Mn ±3.44, Fe ±3.22, Ir1 ±0.24, Ir3 ±0.08, Ir4 ±0.23 μB. The magnetic atoms are taken to be those of Mn and Fe.", "The spins lie in the plane at right angles to c. Along c they cost 2.74 meV per magnetic atom more, so K = −7.91 MJ/m³, to within about 0.30 from the k-points and how they are summed.", "In meV per magnetic atom, the energy along [110] less that along c is made of −2.82 from spin–orbit coupling in second variation with smearing, +0.16 from removing the smearing and −0.08 from the dipolar fields between the atoms (without a sample's shape). Half the change in each element's spin–orbit energy is Mn −0.03, Fe +0.08, Ir −2.67. That splits what two elements cause together equally between them, and would add up to the first part if second order were exact.", "Orbital moments are means over a site's atoms, projected on orthogonalised (Löwdin) atomic orbitals, in second variation, and positive where parallel to the atom's spin.", "The dipolar part is summed over the spin density of the run without spin–orbit coupling. It leaves out each atom's field on itself, taking an atom to be all the points that lie nearest to it.", "In its projected form, r²SCAN sees the spin density only along the direction that is being tested, so a tilt of the spins away from that direction has no exchange field.", "The finest k-mesh has 1,296 points. The directions' energies are summed on it by tetrahedra, which have no smearing but converge more slowly with the k-mesh. The density, the spin and orbital moments and the elements' shares have a Gaussian smearing of 0.1 eV. The PAW data and the cutoff, of 627 eV, are the defaults of the DFT code."]}, "run_times": {"this_property": ["r²SCAN single point (24 atoms, 162 k-points, spin-polarised): 48 s on 16 vCPUs (Intel Xeon).", "NumPy and SciPy, dipolar sum over the spin density: 15 s on 16 vCPUs (Intel Xeon).", "r²SCAN single point with force-theorem magnetic anisotropy, continued from the converged state, 2 runs (24 atoms, 162 k-points, spin-polarised): 3.1 min and 15 min (1,296-point k-mesh for the non-self-consistent bands) on 16 vCPUs (Intel Xeon).", "Together these used 5.2 vCPU-hours."]}}